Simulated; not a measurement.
{"property": "adsorption energy", "adsorbate": "SiH3(NiPr2)", "adsorbate_name": "(diisopropylamino)silane", "adsorbate_formula": "C6H17NSi", "surface": "bare CoSi₂(111), ending in a Si–Co–Si trilayer", "series": ["Adsorption of the monoaminosilanes on bare CoSi₂(111), ending in a Si–Co–Si trilayer, changing the amino group", "Adsorption of SiH3(NiPr2) on bare silicides and aluminides, changing the compound"], "definition": "The energy of the slab with one adsorbate, less those of the relaxed clean slab and the free adsorbate, so that a negative one means binding. It has no zero-point, thermal or spin–orbit term.", "method": "Plane-wave PAW DFT, with a dipole correction and Gaussian smearing of 0.2 eV, extrapolated to none. r²SCAN+rVV10 relaxed the slabs at a cutoff of 570 eV with a shifted 3×3 mesh. rev-vdW-DF2 and vdW-DF2 each relaxed the lowest structure and its references again, with no search of its own (so a looser form may be lower in it) and with the slab scaled to its own lattice, at 510 eV (570 for vdW-DF2). The free adsorbate is in a box, at Γ with 0.01 eV of smearing, relaxed from a conformer that the learned potential OrbMol chose. The DFT code's cutoffs are the middle of a smooth edge, and its single points have its search for lower electronic states. The slab's runs have no spin.", "slab": "The slab was cut from the bulk crystal, with 3 Si–Co–Si trilayers. The lowest is held at the bulk's places. Its cell has 54 Si and 27 Co, and one adsorbate on one side, which is 0.91 per nm².", "search": "The learned potential PET-MAD with D3 and another learned potential proposed poses from 240 starts and 48 further moves. DFT took a few steps in 13 trials, and went on to relax 4. The search was for the whole molecule, and didn't look for its reactions, whose products may lie much lower. Starts were put in contact, so a barrier may lie between the gas and a structure here.", "known_errors": "This sort of face wasn't checked against measurements. On others r²SCAN+rVV10 mostly bound small adsorbates too strongly, with mean errors of 23% for atoms, radicals and CO on bare metals, 31% for other molecules there and 41% on bare conducting compounds. Against the RPA on its own structures, on Cu, Ru, Mo and TiN, r²SCAN+rVV10 bound molecules more strongly by 0.42 eV on average (44%, in 38 cases), and atoms and radicals by 0.45 eV (12%, in 17). rev-vdW-DF2 did so by 21% and 13%. In 70 random cases, two searches that were at least as thorough as this one differed by over 0.05 eV in five (by up to 1.2 eV, or about 50%), and in a sixth only one of them found a minimum with the molecule whole. So a lower structure is missed in a few per cent or more. In 25 cases, 1.3 to 2 times the area moved the energy by 0.02 eV on average (1%), and 0.19 at most. On ten metallic faces two more held layers moved CO's and O's energies by 0.06 eV on average (2%), and by 0.13 at most.", "adsorption_energy_eV": {"r²SCAN+rVV10": -0.75, "rev-vdW-DF2": -0.63, "vdW-DF2": -0.49}, "agreement": "The 3 functionals agree on the sign. They span 0.26 eV, or 35% of r²SCAN+rVV10's value.", "lower_product_from_another_start": {"about": "So in r²SCAN+rVV10 the whole adsorbate is at best metastable. The barrier to this wasn't calculated and may be high, and other products may lie lower.", "binding": "It is split into C6H16NSi (bonded to the surface's Co and Si) and H (bonded to the surface's Co and Si). Within the adsorbate 1 Si–H bond opened.", "energy_from_the_same_zero_eV": {"r²SCAN+rVV10": -2.14, "rev-vdW-DF2": -1.79, "vdW-DF2": -0.61}}, "log10_of_the_desorption_rate_per_s": {"about": "Only an estimate, which takes the binding energy for the barrier. Its prefactor of 1e16 per second is assumed, and could be off by two or three powers of ten. Each 0.1 eV of error in the energy is about another, and r²SCAN+rVV10 mostly binds too strongly, so the true rate is probably higher, and may lie outside the range. A reaction may come first.", "150 °C": {"r²SCAN+rVV10": 7, "range_over_the_functionals": [7, 10]}, "300 °C": {"r²SCAN+rVV10": 9, "range_over_the_functionals": [9, 12]}}, "in_r²SCAN+rVV10": {"geometry": {"about": "A bond here is a distance within 0.4 Å of the sum of two covalent radii, or 0.3 Å with H, and a partial one within about 0.7 Å.", "binding": "Its H is near enough to the surface's Si for a long or partial bond.", "bonds_to_the_surface": {"adsorbate H (which had bonds to 1 Si) to surface Si": {"ang": [1.74], "bond_index_ICOBI": [0.33]}}, "height_of_its_lowest_Si_over_the_outermost_Si_ang": 2.98, "its_most_changed_bonds_free_and_adsorbed_ang": {"Si–H": [[1.495, 1.584], [1.485, 1.474], [1.484, 1.48]], "Si–N": [[1.715, 1.693]], "C–N": [[1.469, 1.479], [1.471, 1.478]]}, "largest_move_in_the_slab_but_for_H_ang": {"Co": 0.13}, "shortest_distance_to_its_periodic_images_ang": 5.74}, "parts_of_the_energy_eV": {"straining_the_slab": 0.04, "straining_the_adsorbate": 0.15, "between_its_periodic_images_without_the_slab": -0.01, "joining_the_two_in_those_shapes": -0.93}, "rVV10's_term_within_the_whole_eV": -0.45, "bader_charges_e": {"net_on_the_adsorbate's_atoms": 0.02, "at_its_closest_bonds_before_and_after": {"adsorbate H (which had bonds to 1 Si)": [-0.71, -0.73], "surface Si": [0.41, 0.64]}}, "dipole_of_the_free_adsorbate_debye": 1.41, "work_function_clean_and_covered_eV": [5.33, 4.04], "other_relaxed_structures": [{"binding": "No atom of it is within bonding distance of the surface, and it has no ordinary hydrogen bond.", "energy_from_the_same_zero_eV": -0.6}, {"binding": "1 of its H is bonded to 1 Si of the surface. Within the slab 1 Co–Si bond opened.", "closest_bonds": ["adsorbate H (which had bonds to 1 Si) to surface Si, 1.70 Å"], "energy_from_the_same_zero_eV": -0.17}], "structure": {"about": "In Å, from the slab's nearest atom, with z along the outward normal.", "cell_ang": [[11.259, 0.0, 0.0], [-5.629, 9.75, 0.0], [0.0, 0.0, 29.0]], "adsorbate": ["Si -0.79 -0.33 3.08", "H 0.00 -0.33 1.71", "H -0.51 1.04 3.54", "H -2.19 -0.61 2.70", "C -1.26 -3.24 5.57", "C -0.85 -2.87 4.14", "C 0.00 -3.95 3.49", "N -0.21 -1.54 4.12", "C 1.10 -1.40 4.80", "C 2.20 -1.00 3.82", "C 1.01 -0.44 5.97", "H -0.38 -3.36 6.21", "H -1.91 -2.48 6.00", "H -1.79 -4.19 5.56", "H -1.77 -2.77 3.55", "H 0.92 -4.14 4.04", "H 0.25 -3.68 2.47", "H -0.56 -4.89 3.46", "H 1.35 -2.39 5.19", "H 2.02 0.00 3.41", "H 2.26 -1.71 2.99", "H 3.17 -0.97 4.32", "H 0.23 -0.75 6.67", "H 1.96 -0.40 6.50", "H 0.78 0.57 5.63"], "nearest_atoms_of_the_slab": ["Si 0.00 0.00 0.00", "Si 1.88 -3.25 0.06", "Co 0.01 -2.18 -0.67", "Si -3.75 0.01 0.10", "Si -1.87 -3.25 0.07", "Co 1.88 1.09 -0.58", "Co -1.87 1.09 -0.60", "Si -1.89 -1.09 -1.32", "Si 0.00 -6.50 0.15", "Si 3.75 0.01 0.11", "Si 1.91 -1.09 -1.32", "Co 1.88 -5.43 -0.53", "Co 3.76 -2.16 -0.53", "Si 0.01 -4.37 -1.34"]}}, "as_the_other_functionals_relaxed_it": {"rev-vdW-DF2": {"lattice_longer_by_percent": 0.8, "distance_from_its_H_to_Si_ang": 1.82}, "vdW-DF2": {"lattice_longer_by_percent": 3.1, "binding": "No atom of it is within bonding distance of the surface, and it has no ordinary hydrogen bond.", "distance_from_its_H_to_Si_ang": 3.15}}, "orbital_levels_from_the_vacuum_eV": {"about": "An empty level within 1.2 eV of the vacuum is left out.", "r²SCAN+rVV10": {"free_adsorbate": {"highest_filled": -5.15}}}, "runs_below": "They are those on the slab with its adsorbate, and any that ran out of memory. The references' had like inputs, and are left out with their warnings. The first steps were stopped after six on purpose, which the DFT code can call a failure.", "run_times": ["relaxations with a learned potential, and not DFT (106 atoms): 17 s on one shared H100.", "search for poses with the learned potential PET-MAD-S 1.6.0 and D3 (106 atoms): 2,386 s on 16 vCPUs (Intel Xeon).", "r²SCAN+rVV10 first steps from several poses in the DFT code, 4 runs (106 atoms): 1,145 to 2,652 s each on 8 vCPUs (AMD EPYC, Intel Xeon).", "r²SCAN+rVV10 relaxation, 4 runs (106 atoms): 392 to 3,270 s each on 8 vCPUs (AMD EPYC, Intel Xeon).", "r²SCAN+rVV10 single point, 4 runs (106 atoms): 334 to 1,140 s each on 8 vCPUs (AMD EPYC, Intel Xeon).", "rev-vdW-DF2 relaxation, 2 runs (106 atoms): 721 to 833 s each on 8 vCPUs (Intel Xeon).", "rev-vdW-DF2 single point, 2 runs (106 atoms): 80 to 115 s each on 8 vCPUs (AMD EPYC).", "vdW-DF2 relaxation, 2 runs (106 atoms): 1,032 to 2,478 s each on 8 vCPUs (AMD EPYC, Intel Xeon).", "vdW-DF2 single point, 2 runs (106 atoms): 162 to 374 s each on 8 vCPUs (Intel Xeon)."]}